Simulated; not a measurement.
{"formula": "NaRuP2O7", "space_group": "C2", "property": "refractive index and optical absorption", "method": {"name": "r²SCAN by independent particles, moved to HSE06's gap, without excitons, local fields, phonons or spin–orbit coupling", "program": "dft", "known_error": "We have no test on magnets, and in our tests on 54 other crystals with direct gaps over 1.2 eV, it missed the refractive index measured below the gap by 3% on average."}, "notes": ["The onsets share the error of HSE06's gap. In our one test on a magnet of a 4d or 5d metal HSE06's gap was about 2 eV wider than the measured one, and in 44 magnetic insulators of 3d metals it missed by 0.7 eV on average.", "Coordinates of k are in the reciprocal axes of the conventional cell.", "The remaining notes are on the crystal's structure and ground state.", "r²SCAN can choose the wrong magnetic order, or give one to a crystal that really has none."], "caution": "Some of these results are doubtful; see the notes after them.", "structure": {"cell": {"a": 6.667, "b": 8.383, "c": 4.488, "beta": 101.25}, "sites": [["Na", "2a", 0, 0, 0], ["Ru", "2a", 0, 0.6191, 0], ["P", "4c", 0.2084, 0.2835, 0.4182], ["O", "2b", 0, 0.215, 0.5], ["O", "4c", 0.1388, 0.7966, 0.2816], ["O", "4c", 0.174, 0.4441, 0.2665], ["O", "4c", 0.2402, 0.6509, 0.7878]], "relaxed_in": "r²SCAN", "starting_structure": "a calculated one from the Open Quantum Materials Database"}, "values": {"refractive_index_at_long_wavelengths": 1.83, "electronic_permittivity": 3.35, "refractive_index_at_589_nm": 1.94, "refractive_index_at_589_nm_by_polarisation": {"at 19° from a": 1.89, "along b": 1.94, "at 30° from c": 1.98}, "birefringence_at_long_wavelengths": 0.041, "birefringence_at_589_nm": 0.096, "abbe_number": null, "onset_of_direct_absorption_at_1_per_μm_eV": 2.35, "onset_above_band_gap_eV": 0.28, "onset_of_direct_absorption_at_10_per_μm_eV": 4.35, "direct_absorption_at_589_nm_per_μm": 0, "efficiency_of_an_ideal_solar_cell_0.5_μm_thick_by_direct_absorption_percent": 9.8}, "ground_state": {"method": "r²SCAN", "program": "dft", "energy_above_hull_meV_per_atom": 35, "magnetic_order": "ferromagnetic", "kind_of_order_is_decided_in_this_method": false}, "notes_on_the_results": {"notes": ["Every transition is moved up by 1.69 eV, which makes the least direct gap 2.35 eV, as in HSE06. The band gap in HSE06 is 2.07 eV, and without phonons nothing is absorbed between the two.", "The transition across r²SCAN's least direct gap, at the zone-boundary point k = (0, 1, 0.5), is forbidden or nearly so: its Kane energy 2|p|²/m is under 0.01 eV. No transition at that point up to 3.0 eV higher has a mean Kane energy of 1 eV.", "The polarisations' onsets lie close together: their spread, from where one reaches 1 per μm to where all do, is 0.01 eV.", "Up to 9 eV, the mean ε₂, smoothed by 0.1 eV, has peaks of 0.95 at 2.6 eV, 1.2 at 5.3 eV, 2.0 at 6.8 eV and 1.8 at 8.3 eV.", "The mean index rises by 0.0589 from 656 to 486 nm, for an Abbe number of 15.9, which doesn't count, since the crystal absorbs at or near those wavelengths.", "Sunlight (AM1.5G) offers 13.1 mA/cm² above the band gap of 2.07 eV, of which a film 500 nm thick on a mirror, with no reflection at its front, absorbs 6.1 by direct transitions. With only the radiative loss of a perfect absorber with that gap, a film's efficiency would be 9.8%. That is as uncertain as the absorption near the edge.", "The shift exceeds the gap that it corrects, so the strength of the absorption near the edge is uncertain. Where that absorption is strong, the index is uncertain too, even at long wavelengths. In a magnet one shift for all transitions is crude, and those within an ion's own shell, which colour many such crystals, are missing.", "HSE06 can hold up moments and open a false gap in a compound of a 4d or 5d metal that is really a metal, as many ruthenates and molybdates are.", "The remaining notes are on the crystal's structure and ground state.", "The magnetic order is undecided, since the lowest states are too close to rank with confidence.", "The gap depends on the order: in r²SCAN and on the same k-points, another state, with opposed spins and no net moment, has a gap that is 0.14 eV wider.", "Without a U, the gap in r²SCAN of a compound with moments on an open d shell can be several times too narrow.", "The ground state leaves out spin–orbit coupling, which is strong on Ru, and can change or remove the moments, and with them the order and any gap."]}, "run_times": {"this_property": ["HSE06 single point with band energies (11 atoms, 60 k-points, bands at 4 k-points, spin-polarised): 26 s on 16 vCPUs (Intel Xeon).", "r²SCAN single point with independent-particle optics (11 atoms, 324 k-points, 74 bands, k·p interpolation between the k-points, spin-polarised): 41 s on 16 vCPUs (Intel Xeon).", "r²SCAN single point with independent-particle optics (11 atoms, 324 k-points, 1 k-point for the optics, 20 empty bands, spin-polarised): 65 s on 16 vCPUs (Intel Xeon).", "Together these used 35 vCPU-minutes."]}}